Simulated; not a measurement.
{"formula": "KCe(SO4)2·H2O", "space_group": "P2_1/c", "property": "magnetic ordering temperature, exchange couplings and magnons", "method": {"name": "r²SCAN+U (U = 1 eV on Ce) fit to collinear orders' energies, with a classical Monte Carlo", "program": "The DFT code and UppASD 6.0.2", "known_error": "Our tests had too few crystals with such spins to give its error."}, "notes": ["These values belong to the calculated collinear order, which may well not be the real one, and another order would have others.", "The couplings are from the energies of collinear orders, with the relaxed crystal held. 14 runs were made, in cells of up to 120 atoms. The k-meshes have 8 to 16 points.", "The remaining notes are on the crystal's structure and ground state.", "In our tests on UO₂, CeO₂ and CeF₃, the gap in r²SCAN+U was about 1 to 3 eV too narrow (against the measured gaps in Chen and Kaltsoyannis, J. Phys. Chem. C 126, 11426, 2022; Lukens et al., Chemical Science, 2023; and Itoh et al., Journal of Luminescence, 2009).", "r²SCAN+U can choose the wrong magnetic order, or give one to a crystal that really has none."], "caution": "Some of these results are doubtful; see the notes after them.", "values": {"curie_temperature_K": null}, "structure": {"cell": {"a": 10.151, "b": 8.525, "c": 10.329, "beta": 118.29}, "sites": [["K", "4e", 0.2153, 0.183, 0.1916], ["Ce", "4e", 0.2654, 0.6625, 0.0387], ["H", "4e", 0.2701, 0.5129, 0.4219], ["H", "4e", 0.3975, 0.0125, 0.0826], ["S", "4e", 0.0444, 0.6318, 0.1766], ["S", "4e", 0.4827, 0.689, 0.8939], ["O", "4e", 0.0447, 0.7458, 0.068], ["O", "4e", 0.064, 0.7117, 0.3108], ["O", "4e", 0.0998, 0.0483, 0.3869], ["O", "4e", 0.172, 0.5227, 0.2115], ["O", "4e", 0.3003, 0.5373, 0.5246], ["O", "4e", 0.3326, 0.6142, 0.83], ["O", "4e", 0.4049, 0.0833, 0.6103], ["O", "4e", 0.4724, 0.6709, 0.3037], ["O", "4e", 0.4765, 0.2354, 0.454]], "relaxed_in": "r²SCAN+U (U = 1 eV on Ce)", "starting_structure": "a measured one from the Crystallography Open Database"}, "ground_state": {"method": "r²SCAN+U", "program": "dft", "energy_above_hull_meV_per_atom": 3, "magnetic_order": "ferromagnetic", "kind_of_order_is_decided_in_this_method": false}, "notes_on_the_results": {"notes": ["Because of the f moments of Ce, none of the figures below is given as a value.", "They are fitted to E = −Σ J e·e over pairs of unit vectors, so a positive J favours parallel spins. There are 7 couplings, out to 7.7 Å, which take in those of longer bonds. The fit misses the energies by 0.00 meV per spin, where those energies span 0.02 meV per spin. The spins are Ce 1.0 μB, by the orders' net moments. Spin–orbit coupling is left out, and the functional describes the f moments of Ce badly, so what follows may be far from the truth.", "No coupling reaches 0.01 meV, so its spins are as good as free, and there are no values.", "The remaining notes are on the crystal's structure and ground state.", "The magnetic order is undecided, since the lowest states are too close to rank with confidence."]}, "run_times": {"this_property": ["r²SCAN+U single point, 14 runs (spin-polarised): from 2.0 min (60 atoms, 16 k-points) to 9.3 min (120 atoms, 8 k-points) on 16 vCPUs (AMD EPYC), summing to 87 min."]}}